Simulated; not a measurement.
{"property": "hyperfine couplings of a paramagnetic defect, as ESR and ENDOR would see them", "host": "4H-SiC", "formula": "SiC", "defect": "B on a site of C next to Cl on a site of C", "symbol": "B_C–Cl_C", "charge": -1, "spin_S": "1/2", "lies_on": "the hexagonal site of C and the quasi-cubic site of C", "method": "Every coupling is calculated by DFT, and not measured, in the plane-wave PAW program VASP 6.6.1 (a patched build), with the tensors as in Szász, Hornos, Marsman and Gali (Phys. Rev. B 88, 075202). Each is under its method's name: the screened hybrid HSE06; DD-PBE0, an unscreened hybrid with a share of 1/ε∞ = 0.151 of exact exchange (with ε∞ from r²SCAN in our DFT code); the meta-GGA r²SCAN; or the GGA PBEsol. With less exact exchange a trapped carrier tends to spread further. The cell has 160 sites, on r²SCAN's lattice from our DFT code, with the Γ point alone, a cutoff of 400 eV and the PAW files B, C, Cl_GW and Si_GW. The starting structure and the spin came from an earlier search over sites, shapes and spins, in r²SCAN and HSE06 in our DFT code. HSE06 relaxed it at that spin, aiming at forces under 0.05 eV/Å. Each method was then made self-consistent at that one structure and spin, from HSE06's orbitals. To show the one k-point's error, which is probably smaller in the hybrids, PBEsol was also run on a 2×2×2 Monkhorst–Pack mesh. The contact term includes VASP's perturbative term for the core's polarisation at B and C, which VASP finds with a GGA's potential in every method. It leaves out the frozen core's polarisation at Cl and Si. The calculation is scalar-relativistic, with no spin–orbit coupling, and so has no g shift and no orbital term. It has no vibrations either. Nuclear spins, moments and abundances are from EasySpin's table, after Stone (IAEA INDC(NDS)-0658 and 0650).", "lab_check": "For nuclei other than transition-metal guests' own, the method passed its check against 73 measured couplings of 45 centres: HSE06's median error in a coupling's size was 7%, with 65 within 30%. DD-PBE0's was 7%, r²SCAN's 10% and PBEsol's 19%. HSE06's median error in 16 measured quadrupole couplings' sizes was 8%, and 58 of 71 centres had the point group of their source's model. Signs weren't checked, and many of the measured values were read from abstracts or from others' tables. Another 8 measured centres have no finished calculation.", "known_error": "In tests in HSE06 on a few centres, the largest coupling of the atom with the most spin changed by up to 7% in a cell twice as large (5 centres, in SiC, AlN, Si₃N₄ and HfO₂), by up to 3% with a higher cutoff and finer grids (9 centres), and by under 1% when relaxed further (10). In the first two of those tests, weaker couplings changed by up to 11% and 6%. All of those were at the Γ point. For five more centres in smaller cells of InGaZnO₄, In₂O₃ and ZnO, three of them at a mean-value point, the higher cutoff and finer grids changed none by over 4%. In narrower gaps the spin reaches further, and the errors are larger: for Se⁺ in Si, in PBEsol, 512 sites on a mesh changed the nearest Si's coupling by about 20%, and a weaker one by over a factor of two. Each PAW file was tested on a few small radicals or free ions, against all-electron X2C in PySCF in the same functional, with the coupling's operator by our own code. Each isotope below has VASP's error in a for the worst test with s-like spin, and for the worst with pure p or d spin, whose a comes from polarisation alone, where there was such a test. Those errors are percentages of the all-electron HSE06 value, and a positive one lies on the side away from zero. With p or d spin, much of r²SCAN's and PBEsol's difference from HSE06 in a is this error in the core's treatment, so b and the atoms' spins compare the functionals more fairly. The field gradients weren't tested in that way. Quadrupole couplings of B, Zn, Ga, Ge and In may be somewhat off. Searching 61 defects again, with three times the random moves, found a lower state at 7 of their 183 stable charges (4%).", "definitions": "Couplings are for H = S·A·I, with the state's whole spin S, and include the sign of the isotope's magnetic moment. The isotropic part a is the contact term. The axial part b is half of the dipolar principal value of largest size, so an axial tensor has a + 2b along its axis and a − b across it. At g = 2, 28.0 MHz splits a line by 1 mT. Vzz is the electric field gradient's principal value of largest size, and η is |Vxx − Vyy|/|Vzz|. In the methods other than HSE06, b and Vzz are from the principal values whose axes lie nearest to HSE06's. An atom's spin is the net spin, in electrons, of all the space that is nearer to it than to any other atom, so a vacancy's is shared among its neighbours. The parts by angular momentum are those within its PAW sphere, which misses much of a diffuse orbital and can take in some of a neighbour's. Places are in Å from the defect's middle. They and the axes are in the Cartesian frame of the primitive cell below. A small v is a vacancy.", "structure_in_HSE06": {"in_words": "One Cl lies on a 4-fold site of C, with 4 Si at 2.20 to 2.62 Å. One B lies on a 4-fold site of C, with 4 Si at 1.86 to 1.93 Å. Those two atoms are 3.15 Å apart. Of the host's other atoms, these have drawn together: Si–Si from 3.08 to 2.49 Å, Si–Si from 3.08 to 2.48 Å and Si–Si from 3.08 to 2.50 Å.", "atoms_as_element_x_y_z_spin": ["Cl 0.79 0.45 -1.29 0.02", "B -0.79 -0.45 1.29 0.00", "Si -1.06 -0.61 -0.54 0.00", "Si 0.78 -1.36 1.90 0.00", "Si -0.79 1.37 1.90 0.00", "Si -2.37 -1.36 1.91 0.00", "Si 2.55 -0.60 -0.51 0.00", "Si 0.75 0.44 -3.75 0.32", "Si 0.76 2.90 -0.37 0.00"]}, "spin_on_all_atoms_by_element": {"HSE06": {"B": 0.0, "C": 0.3, "Cl": 0.02, "Si": 0.68}, "DD-PBE0": {"B": 0.0, "C": 0.31, "Cl": 0.02, "Si": 0.67}, "r²SCAN": {"B": 0.0, "C": 0.31, "Cl": 0.02, "Si": 0.67}, "PBEsol": {"B": 0.0, "C": 0.33, "Cl": 0.02, "Si": 0.65}, "PBEsol on the mesh": {"B": 0.0, "C": 0.32, "Cl": 0.02, "Si": 0.66}}, "isotopes": {"³⁵Cl": {"I": "3/2", "γ/2π_MHz/T": 4.177, "Q_barn": -0.0817, "natural_abundance_percent": 75.78, "tests_on_radicals": {"with s-like spin": {"all_electron_a_in_HSE06_MHz": 75.1, "VASP's_error_percent": {"HSE06": 2, "r²SCAN": -10, "PBEsol": 9}}, "with pure p spin": {"all_electron_a_in_HSE06_MHz": -17.0, "VASP's_error_percent": {"HSE06": -28, "r²SCAN": 82, "PBEsol": -97}}, "VASP's_error_in_b_in_HSE06_percent": 0}}, "¹¹B": {"I": "3/2", "γ/2π_MHz/T": 13.663, "Q_barn": 0.04059, "natural_abundance_percent": 80.1, "tests_on_radicals": {"with s-like spin": {"all_electron_a_in_HSE06_MHz": 375, "VASP's_error_percent": {"HSE06": 1, "r²SCAN": 2, "PBEsol": 4}}, "with pure p spin": {"all_electron_a_in_HSE06_MHz": -22.0, "VASP's_error_percent": {"HSE06": 99, "r²SCAN": -81, "PBEsol": 5}}, "VASP's_error_in_b_in_HSE06_percent": 2}}, "²⁹Si": {"I": "1/2", "γ/2π_MHz/T": -8.465, "natural_abundance_percent": 4.6832, "tests_on_radicals": {"with s-like spin": {"all_electron_a_in_HSE06_MHz": -416, "VASP's_error_percent": {"HSE06": 1, "r²SCAN": -5, "PBEsol": 2}}, "with pure p spin": {"all_electron_a_in_HSE06_MHz": -145, "VASP's_error_percent": {"HSE06": 3, "r²SCAN": -15, "PBEsol": 8}}, "VASP's_error_in_b_in_HSE06_percent": -1}}, "¹³C": {"I": "1/2", "γ/2π_MHz/T": 10.708, "natural_abundance_percent": 1.07, "tests_on_radicals": {"with s-like spin": {"all_electron_a_in_HSE06_MHz": 288, "VASP's_error_percent": {"HSE06": 1, "r²SCAN": 9, "PBEsol": 5}}, "with pure p spin": {"all_electron_a_in_HSE06_MHz": 83.2, "VASP's_error_percent": {"HSE06": 5, "r²SCAN": 40, "PBEsol": 19}}, "VASP's_error_in_b_in_HSE06_percent": 3}}}, "about_the_shells": "No symmetry was imposed on the runs. The approximate point group has those of the crystal's operations that keep the nearby atoms within 0.07 Å (0.2 Å in a flexible network, if its bonds match), and the main spins and their couplings within 15%, in HSE06 or on a mesh if one was run. Spins and tensors are averaged over it, since the supercell and its k-point often have less symmetry than the defect. Where they split like nuclei by more than that, the group found is too low. A shell is the nuclei of one element that lie about as far from the defect's middle and whose principal values match within about 5% of the largest, by symmetry or by chance. Its values are their mean, and its place, neighbours and axis are those of one of them. Only the defect's own atoms, those with the most spin and the most strongly coupled are given, and none that lies nearly as close to the defect's image in the next cell. The values are for one frozen structure, whose spin can be gathered on fewer atoms than ESR finds. A real centre that hops or tunnels between like distortions shows their average, and one on another of the host's sites may differ.", "approximate_point_group": "C1", "shells": [{"nucleus": "³⁵Cl", "count": 1, "role": "the defect's own", "place_Å": "0.79 0.45 -1.29", "from_the_nearest_atom_with_the_most_spin_Å": 2.45, "neighbours": "3 Si at 2.20 to 2.45 Å", "spin_on_each_atom": {"HSE06": 0.018, "DD-PBE0": 0.017, "r²SCAN": 0.017, "PBEsol": 0.017, "PBEsol on the mesh": 0.018}, "spin_in_its_sphere_in_HSE06": {"s": 0.004, "p": 0.009, "d": 0.001}, "isotropic_a_MHz": {"HSE06": 42.0, "DD-PBE0": 41.3, "r²SCAN": 39.8, "PBEsol": 40.1, "PBEsol on the mesh": 46.2}, "axial_b_MHz": {"HSE06": 2.53, "DD-PBE0": 2.48, "r²SCAN": 2.36, "PBEsol": 2.35, "PBEsol on the mesh": 2.27}, "principal_values_in_HSE06_MHz": [47.0, 39.5, 39.3], "axis_of_b_in_HSE06": "-0.11 0.06 0.99", "quadrupole_coupling_eQVzz/h_MHz": {"HSE06": 17.4, "DD-PBE0": 17.1, "r²SCAN": 16.8, "PBEsol": 16.1, "PBEsol on the mesh": 16.3}, "η_in_HSE06": 0.89}, {"nucleus": "¹¹B", "count": 1, "role": "the defect's own", "place_Å": "-0.79 -0.45 1.29", "from_the_nearest_atom_with_the_most_spin_Å": 5.34, "neighbours": "4 Si at 1.86 to 1.93 Å", "spin_on_each_atom": {"HSE06": 0.002, "DD-PBE0": 0.002, "r²SCAN": 0.002, "PBEsol": 0.002, "PBEsol on the mesh": 0.002}, "spin_in_its_sphere_in_HSE06": {"p": 0.001}, "isotropic_a_MHz": {"HSE06": 0.03, "DD-PBE0": 0.01, "r²SCAN": 0.13, "PBEsol": -0.04, "PBEsol on the mesh": 0.78}, "core's_part_of_a_in_HSE06_MHz": -0.17, "axial_b_MHz": {"HSE06": 0.21, "DD-PBE0": 0.22, "r²SCAN": 0.22, "PBEsol": 0.24, "PBEsol on the mesh": 0.18}, "principal_values_in_HSE06_MHz": [0.46, -0.22, -0.14], "axis_of_b_in_HSE06": "-0.27 -0.15 0.95", "quadrupole_coupling_eQVzz/h_MHz": {"HSE06": -0.38, "DD-PBE0": -0.38, "r²SCAN": -0.38, "PBEsol": -0.38, "PBEsol on the mesh": -0.27}, "η_in_HSE06": 0.13}, {"nucleus": "²⁹Si", "count": 1, "role": "the one with the most spin in HSE06", "place_Å": "0.75 0.44 -3.75", "neighbours": "3 C at 1.83 to 1.84 Å, 1 Cl at 2.45 Å and 3 Si at 2.64 to 2.65 Å", "spin_on_each_atom": {"HSE06": 0.324, "DD-PBE0": 0.311, "r²SCAN": 0.323, "PBEsol": 0.27, "PBEsol on the mesh": 0.275}, "spin_in_its_sphere_in_HSE06": {"s": 0.017, "p": 0.129, "d": 0.018}, "isotropic_a_MHz": {"HSE06": -137, "DD-PBE0": -130, "r²SCAN": -154, "PBEsol": -124, "PBEsol on the mesh": -109}, "axial_b_MHz": {"HSE06": -44.8, "DD-PBE0": -43.2, "r²SCAN": -43.6, "PBEsol": -37.7, "PBEsol on the mesh": -39.3}, "principal_values_in_HSE06_MHz": [-226, -91.9, -91.9], "axis_of_b_in_HSE06": "-0.01 0.00 1.00"}, {"nucleus": "¹³C", "count": 1, "place_Å": "2.34 -0.48 -3.81", "from_the_nearest_atom_with_the_most_spin_Å": 1.84, "neighbours": "4 Si at 1.84 to 1.90 Å", "spin_on_each_atom": {"HSE06": 0.034, "DD-PBE0": 0.034, "r²SCAN": 0.033, "PBEsol": 0.034, "PBEsol on the mesh": 0.033}, "spin_in_its_sphere_in_HSE06": {"s": 0.005, "p": 0.007}, "isotropic_a_MHz": {"PBEsol": 36.7, "PBEsol on the mesh": 25.6}, "core's_part_of_a_in_HSE06_MHz": -0.55, "axial_b_MHz": {"HSE06": 2.25, "DD-PBE0": 2.18, "r²SCAN": 2.3, "PBEsol": 2.0, "PBEsol on the mesh": 2.06}, "principal_values_in_HSE06_MHz": [40.0, 33.5, 33.0], "axis_of_b_in_HSE06": "0.64 -0.32 0.70"}, {"nucleus": "²⁹Si", "count": 1, "caution": "Some of these results are doubtful; see the notes after them.", "place_Å": "2.29 -0.44 -5.71", "from_the_nearest_atom_with_the_most_spin_Å": 2.65, "neighbours": "4 C at 1.88 to 1.90 Å and 1 Si at 2.65 Å", "spin_on_each_atom": {"HSE06": 0.058, "DD-PBE0": 0.057, "r²SCAN": 0.056, "PBEsol": 0.053, "PBEsol on the mesh": 0.052}, "spin_in_its_sphere_in_HSE06": {"s": 0.003, "p": 0.002, "d": 0.014}, "isotropic_a_MHz": {"HSE06": -27.9, "DD-PBE0": -29.4, "r²SCAN": -25.7, "PBEsol": -34.4, "PBEsol on the mesh": -19.0}, "axial_b_MHz": {"HSE06": -1.19, "DD-PBE0": -1.27, "r²SCAN": -0.99, "PBEsol": -1.43, "PBEsol on the mesh": -1.46}, "principal_values_in_HSE06_MHz": [-30.3, -26.8, -26.7], "axis_of_b_in_HSE06": "0.87 -0.46 -0.19", "notes_on_the_results": {"caution": ["Between the one k-point and the mesh, PBEsol differs by over a third in this shell's largest hyperfine coupling, so every method is rough there."]}}, {"nucleus": "¹³C", "count": 1, "place_Å": "0.75 2.28 -3.81", "from_the_nearest_atom_with_the_most_spin_Å": 1.83, "neighbours": "4 Si at 1.83 to 1.90 Å", "spin_on_each_atom": {"HSE06": 0.034, "DD-PBE0": 0.034, "r²SCAN": 0.033, "PBEsol": 0.034, "PBEsol on the mesh": 0.032}, "spin_in_its_sphere_in_HSE06": {"s": 0.003, "p": 0.007}, "isotropic_a_MHz": {"HSE06": 24.8, "DD-PBE0": 24.2, "r²SCAN": 28.6, "PBEsol": 21.8, "PBEsol on the mesh": 20.5}, "core's_part_of_a_in_HSE06_MHz": -0.9, "axial_b_MHz": {"HSE06": 2.49, "DD-PBE0": 2.42, "r²SCAN": 2.55, "PBEsol": 2.23, "PBEsol on the mesh": 2.2}, "principal_values_in_HSE06_MHz": [29.8, 22.5, 22.2], "axis_of_b_in_HSE06": "0.04 0.68 0.73"}, {"nucleus": "²⁹Si", "count": 1, "place_Å": "0.75 2.22 -5.71", "from_the_nearest_atom_with_the_most_spin_Å": 2.65, "neighbours": "4 C at 1.89 to 1.90 Å and 1 Si at 2.65 Å", "spin_on_each_atom": {"HSE06": 0.057, "DD-PBE0": 0.056, "r²SCAN": 0.054, "PBEsol": 0.052, "PBEsol on the mesh": 0.051}, "spin_in_its_sphere_in_HSE06": {"s": 0.003, "p": 0.001, "d": 0.014}, "isotropic_a_MHz": {"HSE06": -23.6, "DD-PBE0": -23.9, "r²SCAN": -21.0, "PBEsol": -24.9, "PBEsol on the mesh": -22.6}, "axial_b_MHz": {"HSE06": -1.12, "DD-PBE0": -1.19, "r²SCAN": -0.95, "PBEsol": -1.34, "PBEsol on the mesh": -1.35}, "principal_values_in_HSE06_MHz": [-25.9, -22.6, -22.4], "axis_of_b_in_HSE06": "0.06 1.00 -0.05"}, {"nucleus": "²⁹Si", "count": 1, "place_Å": "-0.78 -0.44 -5.71", "from_the_nearest_atom_with_the_most_spin_Å": 2.64, "neighbours": "4 C at 1.89 to 1.90 Å and 1 Si at 2.64 Å", "spin_on_each_atom": {"HSE06": 0.059, "DD-PBE0": 0.058, "r²SCAN": 0.057, "PBEsol": 0.054, "PBEsol on the mesh": 0.054}, "spin_in_its_sphere_in_HSE06": {"s": 0.001, "p": 0.002, "d": 0.015}, "isotropic_a_MHz": {"PBEsol": -14.8, "PBEsol on the mesh": -20.1}, "axial_b_MHz": {"HSE06": -1.39, "DD-PBE0": -1.45, "r²SCAN": -1.25, "PBEsol": -1.58, "PBEsol on the mesh": -1.49}, "principal_values_in_HSE06_MHz": [-15.6, -11.5, -11.4], "axis_of_b_in_HSE06": "0.85 0.53 0.09"}], "agreement_between_methods": {"about": "Each is against HSE06. The overlap is 1 − Σ|s − s′|/Σ(|s| + |s′|) over all atoms, and is 1 where their spins are the same. The counts and the mean are over the shells above that have a principal value of 5 MHz or more in HSE06, and the mean is of the changes' sizes, in the principal value whose axis lies nearest to that of HSE06's largest.", "DD-PBE0": {"overlap_of_the_atoms'_spins": 0.98, "shells_with_the_same_sign_of_a": "7 of 7", "same_strongest_shell": true, "mean_change_in_the_largest_principal_value_percent": 3}, "r²SCAN": {"overlap_of_the_atoms'_spins": 0.99, "shells_with_the_same_sign_of_a": "7 of 7", "same_strongest_shell": true, "mean_change_in_the_largest_principal_value_percent": 10}, "PBEsol": {"overlap_of_the_atoms'_spins": 0.92, "shells_with_the_same_sign_of_a": "7 of 7", "same_strongest_shell": true, "mean_change_in_the_largest_principal_value_percent": 11}}, "host_crystal": {"space_group": "P6_3mc", "primitive_cell_Å": ["3.0779 0.0000 0.0000", "-1.5390 2.6655 0.0000", "0.0000 0.0000 10.0772"], "supercell_matrix": [[0, 4, 0], [2, -1, -1], [-5, -2, 0]], "nearest_image_Å": 12.3}, "run_times": ["a rough start in PBEsol or PBEsol+U, an HSE06 relaxation, and the couplings in HSE06 and then in the three other methods, and in PBEsol on a mesh, in VASP (160 atoms): 4,750 s on 16 vCPUs (AMD EPYC)."]}